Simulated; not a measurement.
{"formula": "La3AlN", "space_group": "Pm-3m", "property": "pair of antisites", "of": {"defect": "Al and La on each other's sites", "charge": 0}, "method": {"name": "r²SCAN+rVV10 supercell, relaxed in a fixed cell", "program": "dft", "known_error": "It wasn't checked against measurement; in our tests larger cells changed it by up to 0.52 eV, and may change it by more where the two atoms aren't neighbours or leave their sites."}, "notes": ["Two nearby atoms of unlike elements, from among Al and La, were exchanged in a supercell of 50 atoms that repeats every 11.4 Å, and all atoms were relaxed in the fixed cell."], "values": {"energy_to_exchange_two_nearby_atoms_eV": 3.74}, "structure": {"cell": {"a": 5.082}, "sites": [["La", "3c", 0, 0.5, 0.5], ["Al", "1a", 0, 0, 0], ["N", "1b", 0.5, 0.5, 0.5]], "relaxed_in": "r²SCAN+rVV10", "starting_structure": "a calculated one from the Materials Project"}, "ground_state": {"method": "r²SCAN+rVV10", "program": "dft", "energy_above_hull_meV_per_atom": 0, "magnetic_order": "none"}, "notes_on_the_results": {"notes": ["The pair is Al–La (3.59 Å), whose exchange takes 3.74 eV.", "The mean distance to the atoms that were nearest to each site goes from 3.59 to 3.59 Å with La on Al's site (11 La and 1 Al, which end at 3.21 to 4.00 Å) and from 2.54 to 2.61 Å with Al on La's site (2 N, which end at 1.97 to 3.24 Å). Those atoms are each site's nearest before the swap, and needn't be so afterwards. The distances that shorten by 0.4 Å or more, to under 3.6 Å, are 1 Al–La from 3.59 to 3.16 Å and 1 Al–N from 2.54 to 1.97 Å.", "One Al lies 6.2 Å away, about as far as the supercell reaches, yet its bond to one La, which is 6.2 Å from the defect, goes from 3.59 to 3.46 Å. So the distortion may be that of the defect and its copies together, and a lone one's may differ. A learned potential (PET-OMat) gave DFT its first guess. It also pushed the atoms around this pair to look for other minima, and the lowest that it reached in that way led DFT to a higher form. Also relaxed: the same pair from a pushed guess, 0.06 eV higher."]}, "run_times": {"this_property": ["The learned potential PET-OMat, relaxations of a supercell with an antisite pair (50 atoms, 1 defect position): 23 s on 16 vCPUs (AMD EPYC).", "r²SCAN+rVV10 relaxation in a fixed cell, 3 runs (50 atoms, 18 k-points): from 90 s (5 steps) to 2.9 min (7 steps) on 16 vCPUs, summing to 6.0 min.", "r²SCAN+rVV10 single point, 3 runs: from 38 s (5 atoms, 1,200 k-points) to 7.6 min (50 atoms, 120 k-points) on 16 vCPUs, summing to 15 min.", "r²SCAN+rVV10 single point (5 atoms, 180 k-points): 7 s on 4 vCPUs (AMD EPYC).", "Together these used 5.6 vCPU-hours.", "Its runs, timed or not, include those on the perfect crystal."]}}